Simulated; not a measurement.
{"formula": "Ca2InGa2", "space_group": "Cmmm", "property": "plasma frequency and Fermi velocity", "method": {"name": "r²SCAN", "program": "The DFT code and BoltzTraP2 26.3.1", "known_error": "In our tests on 28 metals, its plasma frequencies missed the measured ones by 13% in the median and were mostly too high, most of all in the magnets Fe and FeSn, at 1.7 and 2.6 times the measured."}, "notes": ["BoltzTraP2 interpolated the bands from 1938 irreducible k-points. The sums over the Fermi surface are at 300 K, without spin–orbit coupling. The plasma frequency is Drude's, unscreened. All electrons are taken to have one mean free path λ, which isn't calculated. Correlations that make electrons heavier are left out."], "values": {"plasma_frequency_eV": 5.71, "rms_fermi_velocity_1e5_m_per_s": 8.63, "resistivity_times_mean_free_path_1e-16_ohm_m2": 13.5, "lowest_plasma_frequency_eV": 5.01, "highest_plasma_frequency_eV": 6.68, "resistivity_times_mean_free_path_along_best_axis_1e-16_ohm_m2": 10.4, "resistivity_times_mean_free_path_along_worst_axis_1e-16_ohm_m2": 16.3}, "structure": {"cell": {"a": 4.304, "b": 14.963, "c": 3.785}, "sites": [["Ca", "4i", 0, 0.1224, 0], ["In", "2c", 0.5, 0, 0.5], ["Ga", "4j", 0, 0.2943, 0.5]], "relaxed_in": "r²SCAN", "starting_structure": "a calculated one from the Alexandria database"}, "ground_state": {"method": "r²SCAN", "program": "dft", "energy_above_hull_meV_per_atom": 70, "magnetic_order": "none"}, "notes_on_the_results": {"notes": ["The plasma frequency is 6.68 eV along c, 5.30 along b and 5.01 along a, with a root mean square of 5.71. On their own k-mesh, these sums have 0.41 states per eV and atom at the Fermi level.", "The resistivity times λ is 10.4 × 10⁻¹⁶ Ω m² along c, 15.3 along a and 16.3 along b, with a harmonic mean of 13.5."]}, "run_times": {"this_property": ["r²SCAN single point with band energies, 5 runs (5 atoms, 384 k-points): from 10 s (bands at 110 k-points) to 27 s (bands at 320 k-points) on 4 vCPUs (Intel Xeon), summing to 84 s.", "r²SCAN single point with band energies, 2 runs (5 atoms, 384 k-points): 5 s (bands at 735 k-points) and 8 s (bands at 1,938 k-points) on 16 vCPUs (AMD EPYC).", "BoltzTraP2, band interpolation and Boltzmann transport, 4 runs (5 atoms, 5 bands): from 10 s (288 irreducible k-points) to 25 s (1,938 irreducible k-points) on 4 vCPUs (Intel Xeon), summing to 57 s.", "Together these used 13 vCPU-minutes."]}}